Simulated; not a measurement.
{"formula": "CsPbGaSe3", "space_group": "Cmcm", "property": "Bader charges", "method": {"name": "r²SCAN+rVV10, with Bader's analysis of the density", "program": "our DFT code", "known_error": "In our tests on over 100 crystals, our DFT code's and VASP's mean charges of an element differed by 0.01 e in the median, and by about 0.3 e at most, in perchlorates, where our DFT code's match a calculation with all the electrons."}, "notes": ["A Bader charge is not an oxidation state: in a salt it's usually smaller, and in an alloy it also counts how the atoms share the space.", "Our own script averages the atoms' charges, and gives any maximum of the density on a bond between two like atoms of a non-metal or metalloid to those atoms.", "The values leave out spin–orbit coupling."], "caution": "The crystal's structure or ground state is in some doubt; see the notes after the results.", "structure": {"cell": {"a": 4.176, "b": 15.897, "c": 11.739}, "sites": [["Cs", "4c", 0, 0.2683, 0.25], ["Pb", "4a", 0, 0, 0], ["Ga", "4c", 0, 0.5519, 0.25], ["Se", "4c", 0, 0.9557, 0.25], ["Se", "8f", 0, 0.3716, 0.5771]], "relaxed_in": "r²SCAN+rVV10", "starting_structure": "a calculated one from the Open Quantum Materials Database"}, "values": {"mean_charges_e": {"Cs": 0.81, "Pb": 0.97, "Ga": 1.01, "Se": -0.93}, "mean_basin_volumes_Å3": {"Cs": 39.2, "Pb": 25.1, "Ga": 15.0, "Se": 38.3}}, "ground_state": {"method": "r²SCAN+rVV10", "program": "our DFT code", "energy_above_hull_meV_per_atom": 73, "magnetic_order": "none"}, "notes_on_the_results": {"notes": ["The remaining notes are on the crystal's structure and ground state.", "Spin–orbit coupling narrows the gap in r²SCAN+rVV10 little, if at all. In our tests on such compounds of Pb, Bi or Po, that gap was typically 20 to 30% narrower than HSE06's, which may itself be too wide."]}, "run_times": {"this_property": ["Our DFT code, r²SCAN+rVV10 single point with Bader charges (12 atoms, 120 k-points): 32 s on 4 vCPUs (Intel Xeon)."]}}